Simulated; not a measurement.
{"film": "amorphous InGaZnO₄ of low density (4.75 g/cm³)", "defect": "one H in an oxygen vacancy", "method": "Plane-wave PAW DFT in VASP 6.6.1, with the potentials In_d, Ga_d_GW, Zn, O and H, at 450 eV, in a periodic amorphous cell of about 72 metal atoms, made self-consistent at the one k-point (¼, ¼, ¼). Each run begins with a rough one in PBEsol, which in a charged cell gives a BRMIX warning, as it starts from neutral atoms. Every run is a single point at a structure that r²SCAN relaxed in our DFT code, in a cell that a learned potential had quenched. A defect's structure is a minimum from a search about one site. It needn't be the lowest there, nor its charge the stable one. The cell has one defect for about 100 O, and a uniform background cancels any charge. Its O are matched to the perfect film's by the least movement, which also names any vacant site, and a distance from the defect is from the nearest of that site and its H. r²SCAN and LAK are meta-GGAs, and HSE06 is a screened hybrid. A hyperfine coupling, as ESR or ENDOR sees it, is between the cell's one unpaired electron and a nucleus, with the atoms at rest, scalar relativity and no spin–orbit coupling. It has an isotropic (Fermi contact) part and a dipolar one, and its principal values include both. The core's polarisation is included for O, and left out for the metals. The nuclear g-factors are 5.586 for ¹H, −0.758 for ¹⁷O, 1.231 for ¹¹⁵In, 1.344 for ⁶⁹Ga and 0.350 for ⁶⁷Zn, from PySCF's table. An atom's spin is that within its own sphere, so the atoms' spins add up to less than one, and H's small sphere holds only about 37% of a neutral H atom's. The spread is the share of the atoms over which the spin lies, by the participation ratio of their spins' sizes. The pattern's standard deviation is that in field of all the ESR lines together, resolved splittings included, from the couplings of all the cell's In, Ga and H, taken as those isotopes, over all directions, at a g of 2 and in a much greater field. It isn't one line's width, and where one nucleus gives most of it, ESR may see separate lines. In, Ga and Zn count as bonded to O within 2.65, 2.35 and 2.5 Å, and to H within 2.45, 2.2 and 2.25, and H to O within 1.3.", "film's_making": "The film is modelled by 8 cubic, periodic and stoichiometric cells of 168 atoms, with no surface and no hydrogen of their own. A learned potential cooled each from a melt, at 10 K/ps from 1,900 to 700 K, in a swollen box that it then released, which left it less dense, with wider voids. r²SCAN relaxed the cells to zero pressure, though a cube keeps a shear stress of about 1 GPa, and aged them: it put a vacancy (neutral, and +2) or a proton at each O, or a hydride beside each metal atom, relaxed, undid that and relaxed again, and kept any form that was over 0.04 eV lower with no O–O or metal–metal bond. A wider search can still find lower ones. A sputtered or ALD film isn't made so, and its structure may differ.", "known_errors": "Such a form is almost never the stable one, and many sites have none. Of about 2,100, 99% lay over the mean of the two neighbouring charges in HSE06, and a neutral H atom by 1.7 to 3.2 eV. In eight small radicals in r²SCAN, each element's largest principal values were on average within 3% of those of PySCF with all electrons. In another, whose spin lies in a p orbital of O, r²SCAN's isotropic part there was 50% too large, and HSE06's 4%. At a Zn with spin in its d shell, the core's term that is left out can exceed the isotropic coupling. In six defects' cells in r²SCAN, four k-points moved the largest isotropic coupling by at most 3%, though in three the gap closed, so a larger cell, which wasn't tried, might not hold the electron so. LAK's and HSE06's values are at r²SCAN's structure, and would differ at their own. No second code has repeated a film.", "lab_check": "Against the largest principal values at ten nuclei, of interstitial Zn in ZnSe, H in CaF₂, muonium in MgO and the radicals ZnH, GaO and InO, HSE06's median miss was 5%, with eight within 30%, which passes our bars of 15% and three quarters. r²SCAN's was 5%, and LAK's 6%. But the only Ga and In among them, in GaO and InO, were 46 and 68% too small in HSE06, 30 and 44% in r²SCAN, and 10 and 12% in LAK. We found no measured coupling of a vacancy, or in a film.", "series": "Hyperfine couplings: single H atoms in oxygen vacancies in amorphous InGaZnO₄ of low density (4.75 g/cm³)", "cell": {"name": "cell 3, site 133", "atoms_with_no_defect": "In24 Ga24 Zn24 O96", "side_Å": 13.65, "film's_density_g/cm³": 4.75}, "charge": "0", "hydrogen_is": "H on metal", "metals_about_the_vacant_site_in_the_perfect_film": "Ga2Zn", "atoms_within_4_Å_of_the_defect_or_described_below,_by_their_numbers_in_this_cell,_xyz_in_Å": "the vacant site: -0.12 -0.16 0.01; H 167: 0.00 0.00 0.00; Ga 40: 0.18 1.01 1.26; Zn 62: 1.03 -1.27 -0.61; O 129: 0.15 -2.69 0.64; Ga 33: -1.67 -2.17 0.86; O 107: -1.40 1.90 1.34; O 132: 1.66 2.07 0.89; O 158: 2.71 -0.40 -0.75; O 161: 0.60 0.02 2.80; O 154: 0.13 -2.02 -2.17; O 72: -2.06 -0.86 2.07; O 153: -2.51 -1.77 -0.75; Ga 37: -1.69 -2.33 -2.32; In 2: 3.47 0.99 0.59; In 12: -3.22 0.94 1.97; In 17: -1.54 -4.34 3.51; In 18: 0.26 -4.80 0.15", "about_this_form": ["In r²SCAN this form's highest filled level lies over the conduction edge or within 0.3 eV of it, so in a larger cell the band may take its electrons."], "electrons": "one more than O²⁻, OH⁻, H⁻ and H₂ need", "spin's_spread": {"r²SCAN": 0.048, "LAK": 0.046, "HSE06": 0.039}, "atom_with_the_most_spin_in_its_sphere": {"r²SCAN": "Ga 33", "LAK": "Ga 33", "HSE06": "Ga 33"}, "nuclei,_which_are_any_H_and_the_atoms_with_the_most_spin_or_contact_density": [{"nucleus": "¹H of atom 167", "neighbours_(and_how_many_O_each_metal_has)": "Ga at 1.63 Å (3 O), Zn at 1.74 Å (3 O); nearest O at 2.71 and 2.77 Å", "spin_in_s,_p_and_d": {"r²SCAN": "0.003 0.000 0.000", "LAK": "0.002 0.000 0.000", "HSE06": "0.002 0.000 0.000"}, "isotropic_coupling_MHz": {"r²SCAN": 9.9, "LAK": 8.9, "HSE06": 7.5}, "principal_values_MHz": {"r²SCAN": [9.0, 9.4, 11.4], "LAK": [8.0, 8.3, 10.5], "HSE06": [6.5, 6.9, 9.1]}}, {"nucleus": "⁶⁹Ga of atom 33", "neighbours": "O at 1.83, 1.86 and 1.91 Å; nearest metal Ga at 3.18 Å", "from_the_defect_Å": 2.68, "in_the_perfect_film": "O at 1.84, 1.85, 1.85 and 1.86 Å; nearest metal Zn at 3.01 Å", "moved_from_there_Å": 0.81, "spin_in_s,_p_and_d": {"r²SCAN": "0.095 0.076 0.007", "LAK": "0.097 0.075 0.006", "HSE06": "0.101 0.079 0.010"}, "isotropic_coupling_MHz": {"r²SCAN": 1878, "LAK": 1936, "HSE06": 1968}, "principal_values_MHz": {"r²SCAN": [1826, 1827, 1981], "LAK": [1879, 1881, 2050], "HSE06": [1912, 1913, 2078]}}, {"nucleus": "¹⁷O of atom 129", "neighbours_(and_how_many_O_each_metal_has)": "Ga at 1.91 Å (3 O), Zn at 2.09 Å (3 O), In at 2.17 Å (5 O), In at 2.44 Å (6 O)", "from_the_defect_Å": 2.62, "in_the_perfect_film": "Ga at 1.85 Å (4 O), In at 2.07 Å (5 O), In at 2.30 Å (6 O)", "moved_from_there_Å": 0.38, "spin_in_s,_p_and_d": {"r²SCAN": "0.009 0.056 0.000", "LAK": "0.009 0.060 0.000", "HSE06": "0.011 0.057 0.000"}, "isotropic_coupling_MHz": {"r²SCAN": -87, "LAK": -88, "HSE06": -95}, "principal_values_MHz": {"r²SCAN": [-75, -76, -110], "LAK": [-76, -77, -110], "HSE06": [-83, -83, -120]}}, {"nucleus": "¹⁷O of atom 72", "neighbours_(and_how_many_O_each_metal_has)": "Ga at 1.83 Å (3 O), In at 2.12 Å (5 O), In at 2.14 Å (6 O)", "from_the_defect_Å": 2.92, "in_the_perfect_film": "Ga at 1.84 Å (4 O), In at 2.12 Å (5 O), In at 2.13 Å (6 O)", "moved_from_there_Å": 0.09, "spin_in_s,_p_and_d": {"r²SCAN": "0.007 0.038 0.000", "LAK": "0.007 0.042 0.000", "HSE06": "0.008 0.037 0.000"}, "isotropic_coupling_MHz": {"r²SCAN": -63.4, "LAK": -63.1, "HSE06": -67.8}, "principal_values_MHz": {"r²SCAN": [-55.3, -55.7, -79.3], "LAK": [-54.8, -55.2, -79.4], "HSE06": [-59.5, -60.1, -83.9]}}, {"nucleus": "¹¹⁵In of atom 17", "neighbours": "O at 2.12, 2.12, 2.16, 2.20 and 2.20 Å; nearest metal Zn at 2.98 Å", "from_the_defect_Å": 5.64, "in_the_perfect_film": "O at 2.11, 2.12, 2.14, 2.16 and 2.20 Å; nearest metal Zn at 2.97 Å", "moved_from_there_Å": 0.15, "spin_in_s,_p_and_d": {"r²SCAN": "0.014 0.009 0.006", "LAK": "0.012 0.008 0.007", "HSE06": "0.017 0.011 0.006"}, "isotropic_coupling_MHz": {"r²SCAN": 439, "LAK": 348, "HSE06": 483}, "principal_values_MHz": {"r²SCAN": [424, 425, 468], "LAK": [331, 332, 379], "HSE06": [465, 466, 517]}}, {"nucleus": "¹¹⁵In of atom 12", "neighbours": "O at 2.14, 2.14, 2.15, 2.19, 2.23 and 2.48 Å; nearest metal Ga at 3.09 Å", "from_the_defect_Å": 3.83, "in_the_perfect_film": "O at 2.13, 2.14, 2.15, 2.19, 2.25 and 2.43 Å; nearest metal Ga at 3.09 Å", "moved_from_there_Å": 0.06, "spin_in_s,_p_and_d": {"r²SCAN": "0.006 0.002 0.001", "LAK": "0.005 0.002 0.001", "HSE06": "0.006 0.003 0.001"}, "isotropic_coupling_MHz": {"r²SCAN": 175, "LAK": 144, "HSE06": 161}, "principal_values_MHz": {"r²SCAN": [172, 172, 180], "LAK": [141, 141, 150], "HSE06": [158, 158, 168]}}, {"nucleus": "¹¹⁵In of atom 18", "neighbours": "O at 2.07, 2.13, 2.13, 2.17 and 2.17 Å; nearest metal Ga at 2.98 Å", "from_the_defect_Å": 4.66, "in_the_perfect_film": "O at 2.07, 2.09, 2.11, 2.15 and 2.19 Å; nearest metal Ga at 2.99 Å", "moved_from_there_Å": 0.1, "spin_in_s,_p_and_d": {"r²SCAN": "0.004 -0.001 0.000", "LAK": "0.003 -0.002 0.000", "HSE06": "0.005 -0.001 0.000"}, "isotropic_coupling_MHz": {"r²SCAN": 135, "LAK": 100, "HSE06": 137}, "principal_values_MHz": {"r²SCAN": [133, 135, 136], "LAK": [98, 101, 102], "HSE06": [135, 137, 139]}}], "ESR_pattern's_standard_deviation_mT": {"whole": {"r²SCAN": 93.0, "LAK": 88.7, "HSE06": 97.1}, "without_the_nucleus_that_adds_most": {"r²SCAN": 54.9, "LAK": 43.3, "HSE06": 57.0}}, "run_times": ["r²SCAN single point with spin, and hyperfine couplings, in VASP (168 atoms): 3,819 s on 16 vCPUs (AMD EPYC).", "LAK single point with spin, and hyperfine couplings, in VASP (168 atoms): 2,525 s on 16 vCPUs (Intel Xeon).", "HSE06 single point with spin, and hyperfine couplings, in VASP (168 atoms): 2,838 s on 32 vCPUs (Intel Xeon)."]}